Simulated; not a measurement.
{"material": "amorphous SiO₂/largely crystalline HfO₂ with an oxide layer of 75% V and 25% Sn", "family": "dipole layers between amorphous silica and largely crystalline hafnia", "design": {"dopant": "Sn", "codopant": "V", "share": 75}, "added_cations_1e14_per_cm2": {"Sn": 1.81, "V": 5.44}, "method": "Learned potentials made this structure. NEP89 quenched the two films, and PET-MAD relaxed them, and then, with every mass set to 25 u, melted the middle of the stack at 5000 K, held it at 3200 K for 4.5 ps, cooled it to 1400 K in 9 ps and then to 100 K, and relaxed it. r²SCAN at 500 eV (PAW, Γ point, dipole correction) then relaxed it for up to 12 steps, towards 0.12 eV/Å. Atoms tagged 0 stayed where the potentials put them, and those tagged 2 moved as one body. The undoped stacks' and crystalline oxides' values were calculated beforehand in the DFT code, with the same PAW files. A threshold shift is the vacuum step of a blank, which is the same stack with a layer of HfO₂, less this stack's.", "check_against_measurements": "This method missed its check: for six elements, differences between mean shifts were 0.32 V off, where 0.25 was allowed and predicting no change gives 0.44. That supports a large change's direction, and not its size. The other quantities are unchecked. No measured shift was compared for Sn. No measured shift was compared for V.", "limits": "There is no silicon channel, gate metal or fixed charge, and the layer was put at the interface by hand. The potentials have no explicit long-range electrostatics. PET-MAD's energies favour large dipoles more than r²SCAN's do, so it probably exaggerates differences between layers. The slab's free faces can set its gap. The melt's height is fixed by an assumed volume for each oxide, which the added thickness mostly repeats.", "note": "This is one small glass. Its step scatters from glass to glass by 0.6 to 1.2 V, depending on the layer, so only the mean of many is a prediction. A state's shares are as the DFT code divides it among the atoms, and another division would give other shares.", "zero_of_the_shifts": "The blank only adds HfO₂ to HfO₂, which should shift nothing, yet its vacuum step lies 0.26 ± 0.05 V from that of the stack with no layer, for an unknown cause. So the zero of these shifts is unsure by about that much, and those from the blank were mostly more negative than the measured ones. This layer's mean shift is negative from the blank and positive from the stack with no layer, so the calculation doesn't show which way it moves a threshold.", "threshold_shift_of_all_cells_V": {"mean": -0.144, "standard_error": 0.078, "cells": 119, "mean_from_the_stack_with_no_layer": 0.134}, "r2SCAN": {"vacuum_step_hafnia_less_silica_eV": -0.975, "slab_gap_eV": 2.449, "highest_filled_state_shares": {"O": 0.95, "Si": 0.0, "Hf": 0.04, "V": 0.01, "Sn": 0.0}, "lowest_empty_state_shares": {"O": 0.27, "Si": 0.0, "Hf": 0.01, "V": 0.71, "Sn": 0.0}, "threshold_shift_V": -0.596, "largest_force_left_eV_per_angstrom": 0.073, "dopants": {"Sn": {"effective_coordination_number": 5.19, "oxygen_bond_angstrom": 2.051, "share_of_its_oxygens_on_Si": 0.27, "share_of_its_oxygens_on_Hf": 0.27}, "V": {"effective_coordination_number": 3.8, "oxygen_bond_angstrom": 1.709, "share_of_its_oxygens_on_Si": 0.1, "share_of_its_oxygens_on_Hf": 0.3}}, "Si_O_Si_bridges": 46, "oxygens_on_one_Si": 4, "O_O_bonds": 0}, "structure_from_the_learned_potentials": {"cell_angstrom": [10.5, 10.5, 30.0], "elements": "O Si Si O O Si Si O O Si O O O O O O Si Si O O O O O Si O O O O O Si O O Si Si Si O O O O O Si O Si O O Si O Si O O O O O O Si Si Si O Si O Si O O O O O Si Si Si O O O O O O O Hf O O Hf Hf O Hf O Hf O O Hf O O O Hf O O Hf O Hf O O Hf O O O O Hf O O O Hf Hf O O O Hf O Hf O Hf O O O Hf O Hf O Hf O O O Hf O O Hf O O Hf O Hf O O O Hf O O O O V O V O O O O O Sn O V V O V O O V O O O Sn O O O O", "tags": "011101101001001000001100111100000101100011010011010001100011010011011000122121121211212112122221111211222212211222212111211221121211122122112122111111111111111111111111111", "positions_angstrom": [[3.617, 1.126, 7.451], [0.356, 0.705, 11.709], [7.907, 0.556, 11.982], [7.979, 0.688, 10.347], [2.63, 7.328, 5.624], [7.104, 5.729, 11.711], [2.78, 2.559, 11.483], [6.095, 4.151, 5.861], [5.965, 6.33, 10.723], [1.507, 3.139, 6.247], [9.418, 0.23, 6.078], [1.853, 8.374, 9.956], [2.141, 4.634, 6.008], [0.182, 6.115, 6.07], [6.227, 2.872, 10.176], [10.441, 2.784, 5.914], [6.279, 2.517, 6.051], [1.749, 6.162, 6.4], [7.219, 9.412, 6.929], [8.988, 1.961, 8.001], [1.61, 1.617, 12.193], [9.434, 0.894, 12.51], [2.459, 2.173, 5.35], [8.832, 9.543, 7.03], [6.518, 4.33, 12.297], [4.558, 8.53, 11.1], [7.545, 6.856, 12.787], [7.353, 5.59, 17.118], [9.32, 8.074, 6.634], [2.61, 7.685, 8.719], [4.846, 8.746, 6.391], [6.202, 2.205, 7.65], [6.778, 5.261, 6.851], [7.03, 8.259, 13.453], [9.443, 6.507, 7.006], [0.024, 1.092, 10.147], [6.815, 1.679, 12.453], [1.699, 2.822, 7.842], [9.465, 6.393, 8.637], [7.808, 2.2, 5.599], [0.609, 8.29, 10.965], [8.5, 5.522, 10.872], [3.26, 8.761, 6.167], [9.528, 8.174, 10.501], [5.09, 1.649, 5.334], [9.194, 1.832, 6.376], [2.823, 1.844, 10.007], [4.098, 8.422, 12.674], [9.324, 9.931, 8.529], [0.551, 6.567, 11.169], [3.969, 6.852, 9.033], [2.619, 8.9, 7.645], [6.53, 4.688, 8.351], [0.732, 9.599, 11.889], [5.947, 2.876, 11.763], [3.077, 2.262, 8.478], [6.088, 8.315, 7.297], [6.265, 6.781, 6.807], [9.558, 6.551, 10.244], [2.248, 4.101, 11.55], [3.602, 1.123, 5.82], [4.356, 2.639, 11.934], [8.343, 5.433, 6.507], [1.749, 6.509, 8.007], [7.442, 9.588, 12.563], [7.668, 8.324, 14.932], [5.746, 3.326, 8.728], [9.178, 0.87, 9.248], [5.136, 7.5, 9.998], [5.972, 8.356, 8.93], [3.092, 10.142, 5.317], [4.138, 3.494, 8.578], [3.788, 0.906, 18.85], [0.246, 7.904, 22.659], [0.294, 9.655, 24.614], [1.237, 7.853, 19.017], [1.66, 9.653, 23.139], [0.537, 4.397, 16.116], [3.702, 9.882, 13.244], [6.909, 2.646, 23.158], [0.066, 7.878, 20.612], [5.498, 0.901, 22.669], [7.961, 2.722, 19.33], [3.972, 2.554, 20.965], [9.501, 4.397, 24.25], [7.57, 9.808, 17.07], [8.353, 9.651, 24.68], [0.015, 4.432, 20.525], [1.54, 4.374, 19.141], [8.02, 4.396, 22.871], [9.378, 2.673, 20.811], [6.909, 6.147, 23.157], [3.096, 9.651, 24.674], [8.355, 6.15, 24.68], [1.66, 2.652, 23.137], [1.37, 9.639, 20.99], [5.159, 7.81, 20.519], [4.3, 3.543, 18.756], [2.259, 9.491, 17.258], [6.912, 9.648, 23.153], [1.289, 0.94, 19.116], [6.658, 9.851, 20.878], [5.539, 2.646, 24.63], [5.493, 4.396, 22.671], [1.659, 6.153, 23.139], [2.775, 7.903, 22.855], [9.148, 4.439, 19.045], [8.023, 7.898, 22.866], [9.499, 7.899, 24.249], [5.224, 4.242, 20.546], [6.582, 6.13, 21.004], [5.495, 7.892, 22.671], [8.354, 2.646, 24.683], [9.501, 0.9, 24.248], [5.54, 6.145, 24.63], [2.596, 9.652, 19.26], [0.243, 4.402, 22.658], [5.199, 0.918, 20.545], [4.498, 0.57, 16.02], [9.334, 9.451, 20.475], [0.296, 2.652, 24.615], [2.53, 6.276, 19.136], [6.627, 2.566, 21.013], [4.242, 4.4, 24.252], [5.538, 9.649, 24.621], [2.556, 2.589, 19.422], [1.381, 6.161, 20.995], [2.777, 0.901, 22.853], [8.894, 0.906, 19.083], [4.242, 7.899, 24.252], [4.115, 9.677, 20.724], [3.469, 2.068, 14.144], [10.392, 0.872, 20.532], [2.773, 4.405, 22.856], [0.295, 6.15, 24.616], [7.782, 9.663, 19.158], [0.248, 0.906, 22.658], [4.243, 0.899, 24.25], [2.83, 2.924, 16.83], [1.32, 2.662, 21.042], [8.026, 0.899, 22.863], [7.771, 6.084, 19.193], [3.096, 2.652, 24.666], [3.096, 6.154, 24.671], [1.75, 0.261, 14.967], [6.655, 4.369, 19.188], [8.554, 8.606, 16.47], [0.146, 5.443, 13.566], [2.305, 4.415, 16.161], [1.674, 7.996, 15.116], [9.309, 6.34, 20.553], [2.742, 4.793, 14.541], [5.425, 8.031, 13.528], [6.3, 1.29, 18.749], [1.972, 5.566, 12.816], [9.994, 9.465, 16.155], [1.292, 9.337, 15.897], [9.882, 5.279, 15.094], [8.796, 7.9, 18.104], [3.462, 0.568, 14.611], [9.588, 6.714, 15.769], [4.072, 5.934, 20.443], [7.314, 4.097, 16.332], [5.735, 3.405, 16.136], [8.089, 2.935, 17.213], [8.384, 4.384, 14.899], [4.84, 2.055, 17.369], [2.94, 7.261, 12.649], [3.763, 7.929, 19.011], [2.789, 5.684, 17.169], [6.584, 7.884, 19.149]]}, "structure_after_r2SCAN": {"cell_angstrom": [10.5, 10.5, 30.0], "elements": "O Si Si O O Si Si O O Si O O O O O O Si Si O O O O O Si O O O O O Si O O Si Si Si O O O O O Si O Si O O Si O Si O O O O O O Si Si Si O Si O Si O O O O O Si Si Si O O O O O O O Hf O O Hf Hf O Hf O Hf O O Hf O O O Hf O O Hf O Hf O O Hf O O O O Hf O O O Hf Hf O O O Hf O Hf O Hf O O O Hf O Hf O Hf O O O Hf O O Hf O O Hf O Hf O O O Hf O O O O V O V O O O O O Sn O V V O V O O V O O O Sn O O O O", "tags": "011101101001001000001100111100000101100011010011010001100011010011011000122121121211212112122221111211222212211222212111211221121211122122112122111111111111111111111111111", "positions_angstrom": [[3.617, 1.126, 7.451], [0.29, 0.702, 11.704], [7.832, 0.544, 11.958], [7.929, 0.677, 10.324], [2.63, 7.328, 5.624], [7.07, 5.717, 11.686], [2.711, 2.579, 11.482], [6.095, 4.151, 5.861], [5.95, 6.328, 10.693], [1.507, 3.139, 6.247], [9.418, 0.23, 6.078], [1.811, 8.365, 9.938], [2.141, 4.634, 6.008], [0.182, 6.115, 6.07], [6.194, 2.863, 10.178], [10.441, 2.784, 5.914], [6.279, 2.517, 6.051], [1.749, 6.162, 6.4], [7.219, 9.412, 6.929], [8.988, 1.961, 8.001], [1.536, 1.623, 12.169], [9.359, 0.858, 12.496], [2.459, 2.173, 5.35], [8.832, 9.543, 7.03], [6.464, 4.335, 12.276], [4.487, 8.502, 11.084], [7.502, 6.859, 12.744], [6.897, 5.437, 17.034], [9.32, 8.074, 6.634], [2.61, 7.685, 8.719], [4.846, 8.746, 6.391], [6.202, 2.205, 7.65], [6.778, 5.261, 6.851], [6.921, 8.243, 13.389], [9.443, 6.507, 7.006], [-0.027, 1.099, 10.148], [6.755, 1.679, 12.434], [1.699, 2.822, 7.842], [9.465, 6.393, 8.637], [7.808, 2.2, 5.599], [0.567, 8.301, 10.941], [8.469, 5.504, 10.855], [3.26, 8.761, 6.167], [9.485, 8.166, 10.493], [5.09, 1.649, 5.334], [9.194, 1.832, 6.376], [2.805, 1.855, 10.008], [3.984, 8.34, 12.642], [9.324, 9.931, 8.529], [0.509, 6.568, 11.161], [3.969, 6.852, 9.033], [2.619, 8.9, 7.645], [6.53, 4.688, 8.351], [0.688, 9.6, 11.871], [5.885, 2.882, 11.759], [3.077, 2.262, 8.478], [6.088, 8.315, 7.297], [6.265, 6.781, 6.807], [9.52, 6.542, 10.238], [2.144, 4.107, 11.546], [3.602, 1.123, 5.82], [4.292, 2.68, 11.944], [8.343, 5.433, 6.507], [1.749, 6.509, 8.007], [7.329, 9.581, 12.518], [7.537, 8.298, 14.868], [5.746, 3.326, 8.728], [9.142, 0.867, 9.244], [5.122, 7.504, 9.992], [5.972, 8.356, 8.93], [3.092, 10.142, 5.317], [4.138, 3.494, 8.578], [3.266, 0.747, 18.734], [-0.342, 7.712, 22.557], [-0.293, 9.464, 24.512], [0.73, 7.692, 18.906], [1.073, 9.462, 23.037], [0.142, 4.213, 15.922], [3.524, 9.776, 13.22], [6.322, 2.455, 23.055], [-0.482, 7.697, 20.494], [4.91, 0.71, 22.567], [7.433, 2.544, 19.24], [3.416, 2.373, 20.858], [8.914, 4.206, 24.147], [7.209, 9.629, 17.021], [7.766, 9.46, 24.577], [-0.52, 4.248, 20.424], [1.015, 4.192, 19.041], [7.433, 4.205, 22.768], [8.832, 2.496, 20.72], [6.322, 5.956, 23.055], [2.508, 9.46, 24.571], [7.768, 5.959, 24.577], [1.073, 2.461, 23.034], [0.812, 9.449, 20.879], [4.634, 7.642, 20.409], [3.768, 3.397, 18.667], [1.933, 9.242, 17.098], [6.325, 9.457, 23.05], [0.759, 0.74, 19.0], [6.077, 9.649, 20.77], [4.952, 2.455, 24.527], [4.906, 4.205, 22.569], [1.072, 5.962, 23.036], [2.188, 7.712, 22.753], [8.63, 4.262, 18.948], [7.436, 7.707, 22.763], [8.912, 7.708, 24.147], [4.687, 4.075, 20.448], [6.022, 5.949, 20.898], [4.908, 7.701, 22.568], [7.766, 2.455, 24.58], [8.914, 0.709, 24.146], [4.952, 5.954, 24.528], [2.072, 9.465, 19.15], [-0.344, 4.211, 22.555], [4.643, 0.749, 20.444], [4.147, 0.422, 15.995], [8.774, 9.27, 20.447], [-0.291, 2.461, 24.512], [2.005, 6.102, 19.055], [6.07, 2.383, 20.912], [3.655, 4.209, 24.149], [4.951, 9.458, 24.518], [2.012, 2.402, 19.312], [0.828, 5.989, 20.882], [2.19, 0.71, 22.751], [8.354, 0.714, 19.018], [3.655, 7.708, 24.149], [3.546, 9.509, 20.612], [3.268, 1.959, 14.083], [9.859, 0.691, 20.436], [2.186, 4.214, 22.753], [-0.292, 5.959, 24.513], [7.277, 9.454, 19.108], [-0.339, 0.715, 22.555], [3.656, 0.708, 24.147], [2.387, 2.745, 16.696], [0.765, 2.457, 20.924], [7.439, 0.708, 22.76], [7.256, 5.899, 19.118], [2.509, 2.461, 24.564], [2.509, 5.962, 24.568], [1.455, 0.161, 14.858], [6.134, 4.192, 19.093], [8.271, 8.461, 16.482], [-0.152, 5.444, 13.502], [1.895, 4.259, 16.054], [1.213, 7.896, 14.875], [8.765, 6.144, 20.491], [2.423, 4.693, 14.475], [5.326, 7.976, 13.48], [5.773, 1.167, 18.644], [1.712, 5.565, 12.793], [9.711, 9.353, 16.259], [0.947, 9.219, 15.749], [9.497, 5.189, 14.991], [8.39, 7.727, 18.126], [3.182, 0.458, 14.55], [9.236, 6.569, 15.804], [3.527, 5.756, 20.361], [6.879, 3.964, 16.221], [5.282, 3.287, 16.053], [7.636, 2.801, 17.109], [7.991, 4.313, 14.807], [4.365, 1.953, 17.296], [2.854, 7.163, 12.613], [3.253, 7.739, 18.919], [2.306, 5.524, 17.085], [6.074, 7.695, 19.037]]}, "run_times": ["melt and quench of 2 cells with the learned potential PET-MAD, 64 runs (171 atoms): 2,137 to 6,844 s each on 4 vCPUs (AMD EPYC, Intel Xeon).", "r²SCAN relaxation, 128 runs (171 atoms): 112 to 1,856 s each on 16 vCPUs (AMD EPYC, Intel Xeon).", "HSE06 single point, 4 runs (171 atoms): 634 to 1,281 s each on 16 vCPUs (AMD EPYC, Intel Xeon)."]}